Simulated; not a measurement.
{"formula": "TbCoC2", "space_group": "Amm2", "property": "surface energy and work function", "of": {"face": "(1 0 0)", "termination": "half a plane of Tb, with CoC2 at 1.80 Å beneath it as cut"}, "method": {"name": "r²SCAN on a slab", "program": "our DFT code", "known_error": "In our r²SCAN tests, work functions were 0.2 eV too low on average and up to 0.7 (37 faces of 16 crystals), and five elements' mean surface energies within 21% of measurement; compounds' are untested."}, "notes": ["The slab has no spin, so any moment that Co would take up at the face is left out.", "The surface stress is rough: in our test on one face of a metal, it went from 0.8 to 1.9 N/m with the mesh and the thickness.", "The cut leaves half of one plane on each side, and a face that ends in a whole plane can have very different values.", "The cut breaks 30.0 Tb–C (2.64 to 2.66 Å) and 22.5 Tb–Co (2.92 to 2.95 Å) bonds per nm², for the two new faces together.", "The slab is bare and stoichiometric. A learned potential (PET-OMat) chose its cut and starting positions, from which r²SCAN relaxed it. A reconstruction may have been missed, and no other thickness was tried.", "The remaining notes are on the crystal's structure and ground state.", "The crystal lies 9 meV per atom above another structure of this formula, one built by analogy with a form of SmCoC₂, in space group Cc.", "A real form can lie above another if it is made at high pressure or temperature. DFT can also misrank two forms, as r²SCAN puts rutile above anatase, and hcp Co above bcc.", "Tb is calculated as trivalent, with its 4f electrons held in the core, so their moment and levels are left out. Its PAW file is pslibrary's, regenerated with an added f projector that was set by agreement with VASP.", "r²SCAN puts the magnetic metals Cr, Fe and Co too low in energy beside many of their compounds, so one that has been made can seem unstable, most of all where that element is among its competing phases."], "caution": "Some of these results are doubtful; see the notes after them.", "structure": {"cell": {"a": 3.596, "b": 4.472, "c": 5.969}, "sites": [["Tb", "2a", 0, 0, 0], ["Co", "2b", 0.5, 0, 0.3851], ["C", "4e", 0.5, 0.1538, 0.693]], "relaxed_in": "r²SCAN", "starting_structure": "a calculated one from the Materials Project", "slab": {"atoms": 32, "thickness_A": 14.4, "surface_cell": {"a": 4.47, "b": 5.97, "gamma": 90.0}}}, "values": {"surface_energy_J_per_m2": 1.96, "work_function_eV": 2.19, "tensile_surface_stress_averaged_over_directions_N_per_m": 1.0, "outer_atoms_move_out_from_slab_middle_A": {"Tb": -0.32}}, "ground_state": {"method": "r²SCAN", "program": "our DFT code", "energy_above_hull_meV_per_atom": 9, "magnetic_order_without_4f_moments": "none"}, "notes_on_the_results": {"notes": ["Those differ slightly, which adds to the error of any difference between the runs, and can by itself fail a check."]}, "run_times": {"this_property": ["The learned potential PET-OMat, first guess at the structure, which DFT may not use (4 atoms): 15 s on 4 vCPUs (Intel Xeon).", "The learned potential PET-OMat, screening and relaxations of candidate slabs, 3 runs (at most 112 atoms): from 45 s (1 face) to 3.0 min (12 faces) on 16 vCPUs, summing to 4.6 min.", "Our DFT code, r²SCAN relaxation in a fixed cell, 4 runs (cell with vacuum): from 30 s (16 atoms, 110 k-points, 6 steps) to 64 s (32 atoms, 60 k-points, 7 steps) on 16 vCPUs (AMD EPYC), summing to 2.9 min.", "Our DFT code, r²SCAN single point (32 atoms, 130 k-points, cell with vacuum): 4.7 min on 16 vCPUs (Intel Xeon).", "Our DFT code, r²SCAN single point, 5 runs: from 15 s (8 atoms, 2,470 k-points) to 72 s (32 atoms, 120 k-points, cell with vacuum) on 16 vCPUs (AMD EPYC), summing to 2.9 min.", "Our DFT code, r²SCAN single point, 2 runs (4 atoms): 43 s (4,560 k-points) and 79 s (4,290 k-points) on 4 vCPUs (AMD EPYC).", "Together these used 4.2 vCPU-hours.", "These runs were for 4 cuts of its faces together."]}}